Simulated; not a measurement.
{"formula": "Sc2Nb3Si3", "space_group": "Amm2", "property": "relaxed structure and formation energy", "method": {"name": "r²SCAN", "program": "dft", "known_error": "On alloys and other crystals with few anions or none in our tests, it missed measured formation enthalpies by 0.05 eV per atom and volumes by 1.5% on average. Its competing phases and elements may have used any of our builds. Put on one zero, their energies agreed within 0.13 meV per atom in nine of ten, but about one magnetic run in fifty ended in another state."}, "notes": ["A learned potential took the relaxation's first steps, and DFT finished it. No distortion of lower symmetry was looked for, except any that an order of spins or orbitals brings, so the crystal may be unstable against one.", "The hull is built from a list of measured and predicted phases of these elements, in the same method. Most of those were relaxed by a learned potential and then loosely by DFT, which in a few left the potential's cell as it was.", "In our tests the cohesive energies of 22 transition metals missed by 0.4 eV per atom on average, and a compound carries its elements' errors in proportion.", "The states at the Fermi level are averaged over about 0.1 eV.", "A label such as Sc1 counts that element's sites, in the structure's order.", "The formation energy is relative to hcp Sc (ferromagnetic in r²SCAN, unlike the real metal; the moments lower that metal by about 40 meV per Sc atom), bcc Nb and diamond Si.", "Our list of phases has no other structure of this formula, so none was compared.", "The relaxed crystal is itself among the listed phases, one from the Materials Project."], "values": {"formation_energy_eV_per_atom": -0.742, "energy_above_hull_meV_per_atom": 25, "cohesive_energy_eV_per_atom": 5.91, "band_gap_eV": 0.0, "states_at_fermi_level_per_eV_per_atom": 0.39, "unenhanced_sommerfeld_coefficient_mJ_per_K2_per_mol_of_atoms": 0.91, "density_g_per_cm3": 5.43, "volume_Å3_per_atom": 17.31, "magnetic_order": "none", "dimensions_of_bonding": 3, "is_polar": true, "nearest_neighbours_Å": {"Nb–Si": 2.65, "Sc–Si": 2.66, "Nb–Nb": 2.67}, "neighbours": {"Sc1": "5 Si (2 at 2.68, 1 at 2.76 and 2 at 2.89 Å), 8 Nb (4 at 3.27 and 4 at 3.32 Å) and 2 Sc at 3.30 Å", "Sc2 and Sc3": "5 Si at 2.66 to 2.90 Å, 6 Nb at 3.22 to 3.44 Å and 4 Sc at 3.30 to 3.39 Å", "Nb1": "5 Si at 2.65 to 2.86 Å, 5 Nb (2 at 3.16, 2 at 3.19 and 1 at 3.56 Å) and 5 Sc (2 at 3.32, 2 at 3.33 and 1 at 3.44 Å)", "Nb2": "4 Nb (2 at 2.67 to 2.68 and 2 at 3.16 to 3.19 Å), 6 Si (1 at 2.71, 4 at 2.73 and 1 at 2.75 Å) and 4 Sc (1 at 3.22, 2 at 3.25 and 1 at 3.27 Å)", "Si1": "5 Sc (2 at 2.69, 1 at 2.76 and 2 at 2.90 Å) and 4 Nb at 2.73 Å", "Si2 and Si4": "6 Nb at 2.65 to 2.75 Å and 3 Sc at 2.67 to 2.89 Å", "Si3": "3 Sc (1 at 2.66, 1 at 2.68 and 1 at 2.75 Å) and 6 Nb (2 at 2.71, 2 at 2.73 and 2 at 2.86 Å)"}, "shortest_distances_of_other_pairs_Å": {"Si–Si": 3.14}, "lowest_mixture_of_other_formulas": [{"formula": "Nb5Si3", "space_group": "I4/mcm", "share_of_atoms": 0.6, "formation_energy_eV_per_atom": -0.738, "structure_is_from": "the Materials Project"}, {"formula": "Sc5Si3", "space_group": "P6_3/mcm", "share_of_atoms": 0.4, "formation_energy_eV_per_atom": -0.81, "structure_is_from": "the Materials Project"}], "energy_above_that_mixture_meV_per_atom": 25}, "structure": {"cell": {"a": 5.346, "b": 13.473, "c": 7.69}, "sites": [["Sc", "2a", 0, 0, 0], ["Sc", "2b", 0.5, 0, 0.4932], ["Sc", "4d", 0, 0.1256, 0.3691], ["Nb", "4e", 0.5, 0.1321, 0.111], ["Nb", "8f", 0.2496, 0.1668, 0.7438], ["Si", "2a", 0, 0, 0.6405], ["Si", "2b", 0.5, 0, 0.8554], ["Si", "4d", 0, 0.197, 0.0459], ["Si", "4e", 0.5, 0.1957, 0.438]], "relaxed_in": "r²SCAN", "before_relaxation": {"source": "a calculated one from the Materials Project", "space_group": "Amm2", "cell": {"a": 5.377, "b": 13.488, "c": 7.718}, "sites": [["Sc", "2a", 0, 0, 0], ["Sc", "2b", 0.5, 0, 0.4973], ["Sc", "4d", 0, 0.1256, 0.3715], ["Nb", "4e", 0.5, 0.1318, 0.1141], ["Nb", "8f", 0.249, 0.1667, 0.7467], ["Si", "2a", 0, 0, 0.6417], ["Si", "2b", 0.5, 0, 0.8582], ["Si", "4d", 0, 0.197, 0.0488], ["Si", "4e", 0.5, 0.1957, 0.4411]]}}, "notes_on_the_results": {"notes": ["No lower state came from starting with parallel or opposed spins."]}, "run_times": {"relaxation_and_ground_state": ["r²SCAN single point, 13 runs: from 21 s (16 atoms, 120 k-points, light settings) to 3.5 min (32 atoms, 72 k-points, spin-polarised, light settings) on 4 vCPUs, summing to 15 min.", "r²SCAN relaxation (16 atoms, 175 k-points, 5 steps): 72 s on 4 vCPUs (Intel Xeon 6975P-C).", "r²SCAN single point with band energies (16 atoms, 150 k-points, bands at 137 k-points): 47 s on 4 vCPUs (AMD EPYC 9R45).", "Together these used 67 vCPU-minutes."]}}